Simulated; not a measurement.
{"step": "NH3* → NH2* + H*", "face": "W(110)", "about": "Part of a network of reactions for the thermal atomic layer deposition of W on itself. The slab was cut from the crystal at rev-vdW-DF2's lattice (a = 3.172 Å), and is 6.7 Å thick, with its lowest 50% of atoms held. In rev-vdW-DF2's tests of this slab with Cl, CO and an adatom, a finer k-mesh than the energies' moved an energy of adsorption by up to 0.04 eV (2.1%), a wider cell (where the site was the same) by 0.010 eV (0.5%), and more held layers by 0.02 eV (0.8%), where the percentages are of those energies' mean size.", "method": "Plane-wave PAW DFT in our DFT code. rev-vdW-DF2 made the structures and vibrations, from starts that learned potentials proposed, and r²SCAN+rVV10, optB88-vdW and RPBE are single points on those structures. optB88-vdW is close kin to rev-vdW-DF2, so their agreement shows little, and RPBE has no dispersion, so it binds large fragments too weakly. A star marks what is adsorbed. Each fragment is alone in its cell on a clean face, where a film that grows is crowded and rough. Energies are electronic, with no zero-point energy unless they say so. The slab is W64, with its lowest 32 atoms held, in a cell of 1.14 nm² by 22.5 Å, with a dipole correction. Its k-mesh is 3×3 for structures and 3×3 for energies, which are extrapolated from a Gaussian smearing of 0.2 eV. Each energy had a search for lower electronic states. rev-vdW-DF2's also tested for a magnet, and the other methods have spin only where it found one. Wavenumbers are with the slab held still, so by the reduced mass the stretch of a bond to one of its atoms is too low, by up to about half where that atom is much the lighter. Reactants and products are each at their lowest found, and apart, from runs that aren't among those timed here. Free molecules and solids were relaxed in rev-vdW-DF2 too, in cells and meshes of their own, and each method has one cutoff for them and the slab. Atoms count as bonded within 1.22 times the sum of their covalent radii plus 0.1 Å, and hollows of different stacking aren't told apart.", "search": "The learned potential PET-MAD began 18 scans and 40 guesses with the bonds half made, and refined the lowest, which it also tried at 24 other places. Another learned potential climbed from 32 copies of the lowest tops. DFT tried 2 of the lowest paths, and a lower one may exist. Moves between sites and conformers are taken to be faster than the step. One calculator jumped between all these structures, which is the likely cause of any warning on its trajectory's energy.", "known_errors": ["Against 15 barriers of small molecules on Ru, Rh, Ir and NiAl, derived from measurements (three are those of functionals that match molecular beams, one of them RPBE), the mean absolute error was 0.41 eV (46% of the mean size) in rev-vdW-DF2, 0.50 (55%) in r²SCAN+rVV10, 0.35 (39%) in optB88-vdW and 0.16 (18%) in RPBE. On average rev-vdW-DF2 put the 7 from the gas 0.56 eV (77%) too low, the 5 splittings on the surface 0.29 eV (31%) too low and the 3 recombinations 0.28 eV (22%) too high. In rev-vdW-DF2, 29 differences between them of over 0.2 eV (0.87 on average) were 58% off, and 86% had the right sign. So rev-vdW-DF2 missed our pass mark (0.2 eV and 25%, with differences under 50% off and 85% right in sign). RPBE met it. Trends between faces are barely tested. No measured case had a halogen, a precursor or a large ligand, or was on Mo or a silicide.", "A random 162 steps were searched again on PET-MAD alone, about three times as hard and from another seed. In rev-vdW-DF2 its top was over 0.1 eV lower (about 14% of a typical barrier) in 24, and that much higher in 11. Only 10 of the lower ones were converged saddles that lead to the products, and those were at most 0.5 eV lower.", "As a test of the program alone, VASP made r²SCAN+rVV10 single points on the same structures for 1099 steps of smaller fragments without spin. Its barriers differed from our DFT code's by a mean 0.004 eV (0.6% of their mean size), and by at most 0.03."], "outcome": "The top is a saddle that was converged on DFT's forces, with a negative curvature along its mode. DFT relaxations from its two sides gave the structures before and after it. Those could stop at 0.05 eV/Å, so either may be a shelf and no true minimum.", "top_above_the_reactants_eV": {"rev-vdW-DF2": 0.86, "r²SCAN+rVV10": 0.85, "optB88-vdW": 0.92, "RPBE": 1.0, "range": "0.15 eV, 17% of their mean size (0.07 eV without RPBE)"}, "top_above_the_free_molecule_eV": {"rev-vdW-DF2": -0.35, "r²SCAN+rVV10": -0.48, "optB88-vdW": -0.28, "RPBE": 0.24, "range": "0.72 eV, 213% of their mean size (0.20 eV without RPBE)", "signs": "differ, but only by RPBE's"}, "reaction_energy_eV": {"rev-vdW-DF2": -0.87, "r²SCAN+rVV10": -1.01, "optB88-vdW": -0.84, "RPBE": -0.72, "range": "0.29 eV, 34% of their mean size (0.17 eV without RPBE)", "signs": "agree"}, "rates": {"about": "By transition-state theory, at kT/h over the highest in free energy of the top and the two sides, with no tunnelling, diffusion or count of equivalent paths. Where two fragments meet, a constant is per site, and is to be multiplied by both coverages. The adsorbate's atoms vibrate harmonically on a rigid slab, with imaginary modes and those under 50 cm⁻¹ raised to that, which understates the entropy of what is loosely bound.", "°C": [200, 300, 400], "forward": {"rev-vdW-DF2_zero_point_change_to_the_top_eV": -0.18, "rev-vdW-DF2_prefactor_over_the_top_at_300_°C_per_s": "1.1e+12", "log10_rate_constant_per_s": {"rev-vdW-DF2": [4.8, 6.1, 7.0], "r²SCAN+rVV10": [4.9, 6.1, 7.0], "optB88-vdW": [4.1, 5.5, 6.5], "RPBE": [3.3, 4.8, 5.9], "range": [1.6, 1.3, 1.1], "range_without_RPBE": [0.8, 0.6, 0.5]}}, "backward": {"rev-vdW-DF2_zero_point_change_to_the_top_eV": -0.04, "rev-vdW-DF2_prefactor_over_the_top_at_300_°C_per_s": "1.7e+13", "log10_rate_constant_per_s": {"rev-vdW-DF2": [-4.9, -1.6, 0.6], "r²SCAN+rVV10": [-6.2, -2.7, -0.3], "optB88-vdW": [-5.2, -1.9, 0.4], "RPBE": [-4.8, -1.6, 0.7], "range": [1.4, 1.1, 1.0], "range_without_RPBE": [1.3, 1.1, 0.9]}}, "from_the_gas": {"about": "Of an ideal gas that is trapped at every collision, and then either leaves or takes this step, on 15 sites a nm².", "collisions_per_site_and_s_at_10_Pa": [20000.0, 18000.0, 16000.0], "log10_chance_per_collision": {"rev-vdW-DF2": [0.0, -0.1, -0.3], "r²SCAN+rVV10": [0.0, 0.0, 0.0], "optB88-vdW": [-0.1, -0.3, -0.6], "RPBE": [-5.0, -4.7, -4.4], "range": [5.0, 4.7, 4.4], "range_without_RPBE": [0.1, 0.3, 0.6]}}}, "in_rev-vdW-DF2": {"apart": {"NH3*": "N to 1 W", "H*": "H to 3 W", "NH2*": "N to 2 W"}, "along_the_path": {"before": {"eV_against_the_top_on_the_structures_mesh": -0.87, "parting_N1–H3_Å": 1.02, "bonded": "N to 1 W"}, "top": {"eV_against_the_top_on_the_structures_mesh": 0.0, "parting_N1–H3_Å": 1.33, "bonded": "N to 2 W; H to 1 W"}, "after": {"eV_against_the_top_on_the_structures_mesh": -1.72, "parting_N1–H3_Å": 2.78, "bonded": "N to 2 W; H to 2 W"}}, "at_the_top": {"bonds_to_the_slab_Å": {"N1–W(s)": [2.23, 2.44], "H3–W(s)": [1.94]}, "own_bonds_Å": {"N1–H2": 1.03, "N1–H3": 1.33, "N1–H4": 1.03}, "bader_charge_e": -0.28, "bader_charges_e": {"N1": -1.12, "H2": 0.38, "H3": 0.07, "H4": 0.38}, "work_function_eV": {"clean": 5.02, "with_it": 4.5}, "d_band_centre_of_the_bonded_atoms_when_clean_eV": 0.0, "largest_move_of_a_slab_atom_Å": 0.09, "wavenumbers_cm-1": "1282i 158 221 392 445 597 837 1020 1438 1580 3276 3366", "structure_Å": "N1 0.00 0.00 1.93; H2 0.15 0.82 2.53; H3 1.08 -0.72 1.66; H4 -0.37 -0.76 2.51; W(s) 1.51 0.24 0.02; W(s) -1.24 0.29 0.09"}}, "notes": ["No barrier was sought between the gas and its adsorbed state."], "run_times": ["a search for a fragment's poses with the learned potential PET-MAD (68 atoms): 74 s on 16 vCPUs (Intel Xeon).", "a search for a step's saddles with the learned potential PET-MAD (68 atoms): 786 s on 16 vCPUs (AMD EPYC).", "rev-vdW-DF2 search for a saddle and its ends in our DFT code, with the learned potential PET-MAD choosing the steps (68 atoms): 2,112 s on 16 vCPUs (Intel Xeon).", "rev-vdW-DF2 relaxation of a slab in our DFT code (64 atoms): 78 s on 16 vCPUs (Intel Xeon).", "rev-vdW-DF2 single point on a slab in our DFT code, with a search for lower electronic states, 3 runs (64 to 68 atoms): 35 to 337 s each on 16 vCPUs (AMD EPYC).", "r²SCAN+rVV10 single point on a slab in our DFT code, with a search for lower electronic states, 2 runs (64 to 68 atoms): 188 to 196 s each on 16 vCPUs (AMD EPYC, Intel Xeon).", "optB88-vdW single point on a slab in our DFT code, with a search for lower electronic states, 2 runs (64 to 68 atoms): 49 to 75 s each on 16 vCPUs (AMD EPYC).", "RPBE single point on a slab in our DFT code, with a search for lower electronic states, 2 runs (64 to 68 atoms): 36 to 116 s each on 16 vCPUs (AMD EPYC, Intel Xeon).", "searches for saddles and their ends with a learned potential, and not DFT (68 atoms): 11 s on one shared H100.", "rev-vdW-DF2 force constants of an adsorbate by finite differences in our DFT code (68 atoms): 1,905 s on 16 vCPUs (Intel Xeon)."]}